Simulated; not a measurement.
{"formula": "ZrCo4Zn", "space_group": "F-43m", "property": "surface energy and work function", "of": {"face": "(1 1 0)", "terminations": ["2 Co, with ZrCo2Zn at 1.20 Å beneath it as cut", "ZrCo2Zn, with 2 Co at 1.20 Å beneath it as cut"]}, "method": {"name": "r²SCAN on a slab", "program": "dft", "known_error": "In our r²SCAN tests on four faces of Fe and Ni, work functions were 0.25 to 1.0 eV too low, and Fe's mean surface energy matched measurement; other magnets' are untested."}, "notes": ["The slab was started in the crystal's magnetic order, and no other was tried at the face.", "The surface stress is rough: in our test on one face of a metal, it went from 0.8 to 1.9 N/m with the mesh and the thickness.", "The moments are sizes, for each element's outermost atoms, however deep those lie. Each is within a sphere whose radius is about 0.4 of its atom's shortest bond, so a change in that bond at the face changes the value by that alone.", "The cut breaks 21.5 Co–Zn (2.81 Å), 21.5 Zr–Co (2.81 Å), 18.5 Co–Co (2.39 to 2.40 Å) and 6.2 Zr–Zn (2.94 Å) bonds per nm², for the two new faces together.", "The slab's two sides differ, so its energy and stress are their means, and any pair of numbers is in the order of the terminations.", "The slab is bare and stoichiometric. A learned potential (PET-OMat) chose its cut and starting positions, from which r²SCAN relaxed it, with its middle held. A reconstruction may have been missed, and no other thickness was tried.", "The remaining notes are on the crystal's structure and ground state.", "r²SCAN puts the magnetic metals Cr, Fe and Co too low in energy beside many of their compounds, so one that has been made can seem unstable, most of all where that element is among its competing phases.", "r²SCAN can give a metal moments that are too large, or that the real one lacks, and can choose the wrong order."], "values": {"mean_surface_energy_J_per_m2": 2.24, "work_function_eV": [4.02, 4.04], "mean_tensile_surface_stress_averaged_over_directions_N_per_m": 2.0, "outer_atoms_move_out_from_slab_middle_A": [{"Co": -0.07}, {"Zr": -0.09, "Co": -0.18, "Zn": -0.19}], "moment_within_spheres_of_topmost_atoms_μB": [{"Co": 2.0, "Zr": 0.39}, {"Co": 1.76, "Zr": 0.43}], "their_moment_within_spheres_in_the_crystal_μB": [{"Co": 1.68, "Zr": 0.4}, {"Co": 1.68, "Zr": 0.4}]}, "structure": {"cell": {"a": 6.778}, "sites": [["Zr", "4a", 0, 0, 0], ["Co", "16e", 0.6252, 0.6252, 0.6252], ["Zn", "4c", 0.25, 0.25, 0.25]], "relaxed_in": "r²SCAN", "starting_structure": "a calculated one, made by putting other elements into a structure from the Materials Project or the Crystallography Open Database and relaxing it with the learned potential PET-OMat", "slab": {"atoms": 30, "thickness_A": 12.0, "surface_cell": {"a": 4.79, "b": 6.78, "gamma": 90.0}}}, "ground_state": {"method": "r²SCAN", "program": "dft", "energy_above_hull_meV_per_atom": 14, "magnetic_order": "ferromagnetic"}, "notes_on_the_results": {"notes": ["Another cut of this face gives 2.26 J/m²."]}, "run_times": {"this_property": ["The learned potential PET-OMat, first guess at the structure, which DFT may not use (6 atoms): 14 s on 4 vCPUs (Intel Xeon).", "The learned potential PET-OMat, screening and relaxations of candidate slabs, 3 runs (at most 96 atoms): from 38 s (1 face) to 84 s (7 faces) on 16 vCPUs (Intel Xeon), summing to 2.7 min.", "r²SCAN relaxation in a fixed cell, 3 runs (spin-polarised, cell with vacuum): from 45 s (18 atoms, 64 k-points, 5 steps) to 7.2 min (36 atoms, 40 k-points, 9 steps) on 16 vCPUs, summing to 11 min.", "r²SCAN single point, 5 runs (spin-polarised): from 30 s (18 atoms, 144 k-points, cell with vacuum) to 6.6 min (36 atoms, 84 k-points, cell with vacuum) on 16 vCPUs, summing to 13 min.", "r²SCAN single point (6 atoms, 2,448 k-points, spin-polarised): 1.9 min on 4 vCPUs (Intel Xeon 6975P-C).", "r²SCAN relaxation in a fixed cell, 3 runs (spin-polarised, cell with vacuum): from 65 s (24 atoms, 64 k-points, 4 steps) to 11 min (30 atoms, 48 k-points, 13 steps) on 16 vCPUs, summing to 16 min.", "r²SCAN single point, 4 runs (spin-polarised): from 85 s (24 atoms, 144 k-points, cell with vacuum) to 6.7 min (30 atoms, 96 k-points, cell with vacuum) on 16 vCPUs, summing to 14 min.", "r²SCAN single point (6 atoms, 2,880 k-points, spin-polarised): 3.7 min on 4 vCPUs (Intel Xeon).", "Together these used 16 vCPU-hours.", "These runs were for 6 cuts of its faces together."]}}